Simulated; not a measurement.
{"formula": "FeS6F2", "space_group": "P-1", "property": "lattice thermal conductivity", "of": {"temperature_K": 300}, "method": {"name": "harmonic phonons by finite displacements in r²SCAN+rVV10", "program": "Our DFT code for the forces and phonopy 4.13 for the interpolation, with our own scripts for the force constants and sums", "known_error": "In our tests of r²SCAN, 11 of 136 crystals with a measured structure had an imaginary mode, and in 7 crystals whose lowest mode was at 20i to 73i cm⁻¹, VASP's lay within 9 cm⁻¹ of it."}, "notes": ["Wavevectors q are in the reciprocal axes of the conventional cell.", "The remaining notes are on the crystal's structure and ground state.", "Without a U, the gap in r²SCAN+rVV10 of a compound with moments on an open d shell can be several times too narrow.", "r²SCAN+rVV10 can choose the wrong magnetic order, or give one to a crystal that really has none."], "values": {"conductivity_W_per_m_K": null}, "structure": {"cell": {"a": 3.668, "b": 6.701, "c": 6.993, "alpha": 77.53, "beta": 84.22, "gamma": 84.1}, "sites": [["Fe", "1a", 0, 0, 0], ["S", "2i", 0.0547, 0.757, 0.5738], ["S", "2i", 0.1414, 0.2638, 0.693], ["S", "2i", 0.1706, 0.4828, 0.2332], ["F", "2i", 0.4309, 0.8471, 0.9284]], "relaxed_in": "r²SCAN+rVV10", "starting_structure": "a calculated one from the Alexandria database"}, "ground_state": {"method": "r²SCAN+rVV10", "program": "our DFT code", "energy_above_hull_meV_per_atom": 212, "magnetic_order": "antiferromagnetic"}, "notes_on_the_results": {"notes": ["No conductivity was calculated, since the Boltzmann equation needs every phonon to be real.", "There are imaginary modes at 8 of the 8 wavevectors that were calculated. The lowest calculated mode is 91i cm⁻¹ at q = (1/2, 0, 0). It has 65% of its kinetic energy on Fe and 31% on F, and moves the atoms mostly along a. Fe moves furthest. So the crystal would distort at 0 K, unless zero-point motion prevents it. Heat can make such a structure stable, which harmonic phonons can't show."]}, "run_times": {"this_property": ["Our DFT code, r²SCAN+rVV10 single point, 136 runs (spin-polarised): from 15 s (18 atoms, 96 k-points) to 72 s (36 atoms, 48 k-points) on 16 vCPUs (AMD EPYC), summing to 93 min.", "Our DFT code, PBEsol+U single point, 4 runs (18 atoms, spin-polarised): from 10 s (3×3×3 k-mesh, light settings) to 16 s (36 k-points) on 4 vCPUs (AMD EPYC), summing to 50 s.", "Our DFT code, PBEsol+U search for the lowest filling of the orbitals, 2 runs (18 atoms, 8 k-points, spin-polarised, light settings): 6 to 10 s each on 4 vCPUs (AMD EPYC).", "Our DFT code, PBEsol+U relaxation, 2 runs (18 atoms, spin-polarised): 17 s (5×5×5 k-mesh, 2 steps) and 22 s (36 k-points, 11 steps) on 16 vCPUs (AMD EPYC).", "Our DFT code, PBEsol+U single point with band energies, 4 runs (18 atoms, 5×5×5 k-mesh, spin-polarised): from 14 s (bands at 15 k-points) to 22 s (bands at 126 k-points) on 16 vCPUs (AMD EPYC), summing to 74 s.", "Our DFT code, PBEsol+U DFPT permittivity and Born charges with their ground state (18 atoms, 80 k-points, further k-points of its own for the field's response, spin-polarised): 1.8 min on 16 vCPUs (AMD EPYC).", "phonopy, phonon spectrum and thermal properties from given force constants (9 atoms): 3 s on 4 vCPUs (AMD EPYC).", "phonopy, phonon density of states from given force constants (9 atoms): 2 s on 4 vCPUs (AMD EPYC).", "Together these used 26 vCPU-hours."]}}